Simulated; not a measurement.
{"formula": "InGaN2", "space_group": "Pmc2_1", "property": "large polarons", "method": {"name": "r²SCAN, by Fröhlich's model and Feynman's solution of it, from the band masses, the Born charges and the vibrations at Γ", "program": "dft", "known_error": "In our tests on six simple semiconductors and halides, the electrons' coupling lay within 20% of the value that follows from measurements in five (listed by Devreese, arXiv:cond-mat/0004497) and was half of it in CuCl (whose measured phonon we took from memory), and holes, edges of d or f bands and compounds of Pb, Bi or Po weren't tested."}, "notes": ["Spin–orbit coupling is left out. Where an edge is made of the levels of In, other than s levels, it can change that carrier's mass severalfold, and the other values change with the mass.", "Masses are in electron masses, at the polar phonons' energy from each band edge, and α is the Fröhlich coupling. The model leaves out short-range forces, which can trap a carrier whatever its α."], "caution": "Some of these results are doubtful; see the notes after them.", "structure": {"cell": {"a": 3.344, "b": 5.855, "c": 5.452}, "sites": [["In", "2a", 0, 0.1736, 0], ["Ga", "2b", 0.5, 0.3394, 0.499], ["N", "2a", 0, 0.1838, 0.6014], ["N", "2b", 0.5, 0.3573, 0.1423]], "relaxed_in": "r²SCAN", "starting_structure": "an ordered model of a disordered alloy, made by putting other elements into a structure from the Materials Project or the Crystallography Open Database and relaxing it with the learned potential PET-OMat"}, "values": {"electron_frohlich_coupling": 0.27, "electron_polaron_binding_meV": 21, "electron_polaron_mass_m_e": 0.12, "hole_frohlich_coupling": 0.845, "hole_polaron_binding_meV": 68, "hole_polaron_mass_m_e": 1.2, "mean_longitudinal_polar_phonon_meV": 79}, "ground_state": {"method": "r²SCAN", "program": "dft", "energy_above_hull_meV_per_atom": 33, "magnetic_order": "none"}, "notes_on_the_results": {"notes": ["ε∞ is 6.72 and ε₀ is 11.8, and 1/ε∞ − 1/ε₀, as a mean over directions, is 0.0638. The longitudinal polar modes that screen most lie at about 79 meV.", "Electrons, at Γ: the conductivity mass is 0.11, and α uses ⟨√m⟩² = 0.10. Summed over the polar modes, α is 0.27, and with a mean phonon of 79 meV the length √(ħ/2mω) is 21.5 Å. The polaron is bound by 21.5 meV, and its mass is 0.12.", "Holes, at Γ: the conductivity mass is 0.96, and α uses ⟨√m⟩² = 1.0. Summed over the polar modes, α is 0.85, and with a mean phonon of 79 meV the length √(ħ/2mω) is 6.9 Å. The polaron is bound by 67.7 meV, and its mass is 1.2. With the band's anisotropy, the coupling adds to the polaron's mass, to first order, as α = 1.16 would in a round band. By direction and band, the masses run from about 0.12 to 2.3 or more, so one mass stands for them only roughly.", "Each band within 0.12 eV of an edge is calculated out to 0.4 Å⁻¹ from it, and interpolated smoothly between the calculated directions. The conductivity mass is from the carriers' mean squared speed in those bands, by Boltzmann's weights. Their kT is set to two fifths of the phonons' energy, so that a parabolic band's current would be carried at that energy.", "For the coupling and the range of masses, a band is taken as a parabola in each direction, which understates α and the polaron's mass where it flattens further out. Where it doesn't reach the phonons' energy, the parabola is fitted where it comes nearest to that, and is rough. In the coupling, a split-off band counts by its Boltzmann factor at 300 K, or is left out if it's over 0.04 eV away and flat in some direction. A polaron's mass is the conductivity mass times the factor that Feynman's whole solution gives for the ellipsoid that best fits its band.", "With so narrow a calculated gap, ε∞ and a light band's mass can be far off, and the polarons' values with them.", "The remaining notes are on the crystal's structure and ground state.", "At its size, the gap in r²SCAN is typically 20 to 40% too narrow, by our tests, and can be under half the real one."]}, "run_times": {"this_property": ["r²SCAN DFPT Γ-point phonons, permittivity and Born charges with their ground state (8 atoms, 224 k-points, further k-points of its own for the field's response): 33 s on 16 vCPUs (AMD EPYC).", "r²SCAN single point with band energies (8 atoms, 224 k-points, bands at 56 k-points): 10 s on 4 vCPUs (AMD EPYC).", "Together these used 9.5 vCPU-minutes."]}}